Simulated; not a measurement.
{"formula": "Sr3Rh2", "space_group": "Cmmm", "property": "magnetic ground state among collinear orders", "method": {"name": "r²SCAN", "program": "dft", "known_error": "On metals with no moment on V to Ni or in an f shell in our tests, it told rightly whether a magnet has a net moment or is an antiferromagnet in 4 of 7, gave moments to 7 of 18 that have no magnetic order, and made weak magnets' moments several times too large. Its competing phases and elements may have used any of our builds. Put on one zero, their energies agreed within 0.13 meV per atom in nine of ten, but about one magnetic run in fifty ended in another state."}, "notes": ["The moments are spins alone, and a site's is that within a sphere whose radius is about 0.4 of its atom's shortest bond.", "The polarisation is averaged over about 0.1 eV."], "caution": "Some of these results are doubtful; see the notes after them.", "structure": {"cell": {"a": 4.528, "b": 15.235, "c": 4.704}, "sites": [["Sr", "2a", 0, 0, 0], ["Sr", "4j", 0, 0.3442, 0.5], ["Rh", "4i", 0, 0.2191, 0]], "relaxed_in": "r²SCAN", "starting_structure": "a calculated one from the Alexandria database"}, "values": {"magnetic_order": "ferromagnetic", "kind_of_order_is_decided_in_this_method": true, "net_moment_μB_per_formula_unit": 0.6, "magnetisation_T": 0.043, "site_moments_μB": {"Rh": 0.29}, "spin_polarisation_at_fermi_level_percent": 0, "list_of_orders": [{"order": "parallel spins", "energy_meV_per_magnetic_atom": 0}, {"order": "spins opposed in all of the Rh–Rh pairs at 4.70 Å and all at 6.67 Å", "energy_meV_per_magnetic_atom": 3.6}, {"order": "spins opposed in all of the Rh–Rh pairs at 4.70 Å and none at 6.67 Å", "energy_meV_per_magnetic_atom": 4.7}, {"order": "spins opposed in none of the Rh–Rh pairs at 4.70 Å and all at 6.67 Å", "energy_meV_per_magnetic_atom": 7.8}]}, "ground_state": {"method": "r²SCAN", "program": "dft", "energy_above_hull_meV_per_atom": 32}, "notes_on_the_results": {"notes": ["By their coarse meshes of k-points, the list's energies can be several meV off.", "DFT often gives a metal weak moments that the real one lacks, so this one's may not be real.", "This is the lowest state found from 13 collinear starts. The list's distances and energies, per Rh, are from rougher runs with fewer k-points, on the structure relaxed from parallel spins. With the two compared states relaxed and with the full k-points, the best other state (spins opposed in all of the pairs at 4.70 Å and none at 6.67 Å) lies 5.4 meV per Rh higher. The list leaves out the state without moments, which lies at +19.1."]}}